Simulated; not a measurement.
{"formula": "MoSi2", "space_group": "P6_222", "property": "a dopant's or impurity's charge states, levels and formation energy", "of": {"defect": "O on Si's site"}, "series": ["Guests on Si's site in MoSi2 (P6_222)", "O on Si's site in different crystals"], "results": {"r²SCAN": {"method": {"name": "r²SCAN supercell at one k-point, searched from several starting structures in PBEsol, corrected for its size, and set against HSE06's band edges, with the energies of the states that are stable or nearly so from a larger supercell of 162 atoms at four k-points", "program": "VASP 6.6.1 for the supercells and the alignment of the band edges, and our DFT code for the host's permittivities, gap in HSE06 and competing phases, with our own scripts for the search, the relaxations and the size correction", "known_error": "As it's run here, against 16 measured levels of s and p elements on a site (12 in Si or Ge), this method was 0.09 eV off on average, or 7% of the gap (34% at worst), where guessing mid-gap is 31% off. That passed our mark. It gave no value for 2 more. For impurities of all sorts it missed our pass mark in Ge, since it lacked over a fifth of the levels and it often mistook the change from one guest to another: 29 levels were 24% of the gap off on average, and mostly too high. The tests of the method as it's run here weren't blind: the calculation, and our rules for which values count, were refined after results on those cases had been seen, though nothing was fitted to them. Formation energies were checked only for 8 interstitial 3d metals in Si, and were 0.43 eV (16%) from measured ones on average, and mostly too low.", "formation_energies": "They are VASP's, all raised by 0.05 eV, which is our DFT code's difference from it on single points at a charge of −4, each with its own elements. That is because VASP's PAW files here are lighter."}, "values": {"host_band_gap_in_HSE06_eV": 0.54, "stable_charges": null, "transition_levels": [{"charges": "0/-1", "above_valence_band_eV": null, "below_conduction_band_eV": null}, {"charges": "-1/-2", "rests_on": "a hydrogen-like model with r²SCAN's band mass", "above_valence_band_eV": 0.01, "below_conduction_band_eV": 0.53, "kind": "shallow acceptor"}, {"charges": "-2/-4", "above_valence_band_eV": 0.16, "below_conduction_band_eV": 0.38}], "formation_energy_with_fermi_level_at_valence_band_top_eV": {"0": null, "-1": 4.21, "-2": 4.22, "-4": 4.54}, "formation_energy_with_fermi_level_in_mid_gap_eV": null, "growth_for_these_energies": {"favours_the_defect": "most", "chemical_potentials_from_elements_at_0_K_eV": {"O": -4.29, "Si": -0.49}, "in_equilibrium_with": ["solid Mo₅Si₃ from the Materials Project", "solid SiO₂ from the Materials Project"]}}, "bader_charges": {"method": "Bader's partition of r²SCAN's density in our DFT code, on VASP's structures and spins, in units of e. They are usually much smaller than formal charges.", "doubt": "For this defect, or for many in silicon, our DFT code warned of the partition, or left some electrons in basins without a nucleus. So all these charges may be far off.", "by_the_cell's_charge": {"−2": {"guest": -1.51, "atom_that_it_replaces": -0.09, "nearest_neighbours": [{"element": "Si", "count": 1, "mean_charge": 0.7, "in_the_perfect_crystal": -0.08}]}, "−4": {"guest": -1.62, "atom_that_it_replaces": -0.09, "nearest_neighbours": [{"element": "Mo", "count": 1, "mean_charge": 0.29, "in_the_perfect_crystal": 0.18}, {"element": "Si", "count": 2, "mean_charge": 0.53, "in_the_perfect_crystal": -0.09}]}}}, "second_code": {"method": "Our DFT code repeated the stable states in r²SCAN as single points on VASP's structures and spins, with its own PAW files and its own energies of the elements. It then searched each for a lower electronic state, with the spin free and the atoms held. The structures, the band edges, any change in a larger supercell and any hydrogen-like estimate are taken from the first calculation, so those aren't checked.", "search_by_charge": {"−2": "It found no state more than 0.05 eV lower.", "−4": "It found no state more than 0.05 eV lower."}}}, "HSE06": {"method": {"name": "HSE06 supercell at one k-point, with the atoms relaxed from where r²SCAN left them after a search in PBEsol, and corrected for its size, with r²SCAN's changes of energy in a larger supercell of 162 atoms at four k-points", "program": "Our DFT code, after the semilocal runs in VASP 6.6.1, with our own scripts for the search, the relaxations and the size correction", "known_error": "As it's run here, against 18 measured levels of s and p elements on a site (13 in Si or Ge), this method was 0.08 eV off on average, or 9% of the gap (36% at worst), and mostly too high, where guessing mid-gap is 32% off. That passed our mark. For impurities of all sorts it missed our pass mark in Ge, since it lacked over a fifth of the levels and it often mistook the change from one guest to another: 30 levels were 24% of the gap off on average, and mostly too high. The tests of the method as it's run here weren't blind: the calculation, and our rules for which values count, were refined after results on those cases had been seen, though nothing was fitted to them."}, "values": {"host_band_gap_eV": 0.54, "stable_charges": null, "transition_levels": [{"charges": "0/-1", "above_valence_band_eV": null, "below_conduction_band_eV": null}, {"charges": "-1/-2", "above_valence_band_eV": null, "below_conduction_band_eV": null}, {"charges": "-2/-4", "above_valence_band_eV": null, "below_conduction_band_eV": null}]}}, "DD-RSH-CAM": {"method": {"name": "DD-RSH-CAM supercell at one k-point, with the atoms relaxed from where r²SCAN left them after a search in PBEsol, and corrected for its size, with r²SCAN's changes of energy in a larger supercell of 162 atoms at four k-points", "program": "Our DFT code, after the semilocal runs in VASP 6.6.1, with our own scripts for the search, the relaxations and the size correction", "known_error": "As it's run here, against 16 measured levels of s and p elements on a site (13 in Si or Ge), this method was 0.10 eV off on average, or 10% of the gap (42% at worst), and mostly too high, where guessing mid-gap is 31% off. That passed our mark. It gave no value for 2 more. For impurities of all sorts it missed our pass mark in Ge, since it lacked over a fifth of the levels and it often mistook the change from one guest to another: 30 levels were 23% of the gap off on average, and mostly too high. The tests of the method as it's run here weren't blind: the calculation, and our rules for which values count, were refined after results on those cases had been seen, though nothing was fitted to them."}, "values": {"host_band_gap_eV": 0.36, "stable_charges": null, "transition_levels": [{"charges": "0/-1", "above_valence_band_eV": null, "below_conduction_band_eV": null}, {"charges": "-1/-2", "above_valence_band_eV": null, "below_conduction_band_eV": null}, {"charges": "-2/-3", "above_valence_band_eV": null, "below_conduction_band_eV": null}, {"charges": "-3/-4", "above_valence_band_eV": null, "below_conduction_band_eV": null}]}}}, "agreement": "This defect has settled charges or levels only in r²SCAN, so no other functional confirms them.", "explaining_quantities": {"about": "These are for the first supercell, and the charges that came out stable, except those whose energy is only an estimate. Each functional relaxes from the last one's structure, and stops once it's predicted to gain under 8 meV more (16 in r²SCAN, after its first step), so distances may be a few hundredths of an Å off its own minimum, or still the last one's. One k-point can split bonds that should be equal, by as much as 6% for a soft centre in a narrow gap, and so a splitting of that size doesn't show a real distortion. A guest's move off its site may be false too. Orbitals are Kohn–Sham ones at the supercell's one k-point, which misses the band edges, and count from that functional's own valence-band top with no correction for the cell's charge, so they aren't transition levels. The nearest atoms needn't all be bonded.", "host_band_edges_on_r²SCAN's_structure_with_the_mean_potentials_aligned": {"r²SCAN": {"valence_band_top_eV": 0.0, "conduction_band_bottom_eV": 0.16}, "HSE06": {"valence_band_top_eV": -0.21, "conduction_band_bottom_eV": 0.32}}, "host_static_permittivity_in_r²SCAN_principal_values": [47.0, 55.0, 55.0], "r²SCAN": {"moments_and_shares": "within VASP's atomic spheres", "nearest_atoms_of_the_replaced_atom_Å": {"Si": [2.54, 2.56, 2.6, 2.66, 2.68, 3.14, 3.15], "Mo": [2.56, 2.57, 2.63, 2.64, 2.67]}, "by_charge": {"-2": {"is_settled": false, "nearest_atoms_Å": {"Si": [1.67, 2.45, 2.57, 2.72, 2.72, 3.26, 3.34], "Mo": [2.25, 2.25, 3.22, 3.25, 3.32]}, "guest_off_its_site_Å": 1.08, "largest_move_of_a_host_atom_Å": 0.21, "the_cell's_moment_μB": 0, "highest_filled_orbital": {"eV": -0.32, "percent_on_the_guest": 0}, "lowest_empty_orbital": {"eV": 0.28, "percent_on_the_guest": 2}}, "-4": {"is_settled": false, "no_atom_moved_in_this_functional": true, "nearest_atoms_Å": {"Si": [1.77, 1.8, 2.68, 2.76, 2.93, 2.96, 3.24], "Mo": [2.05, 2.97, 3.08, 3.13, 3.15]}, "guest_off_its_site_Å": 1.01, "largest_move_of_a_host_atom_Å": 0.23, "the_cell's_moment_μB": 0, "highest_filled_orbital": {"eV": -0.29, "percent_on_the_guest": 1}, "lowest_empty_orbital": {"eV": 0.55, "percent_on_the_guest": 3}}}}, "HSE06": {"moments_and_shares": "Hirshfeld's and Voronoi's, in our DFT code", "nearest_atoms_of_the_replaced_atom_Å": {"Si": [2.54, 2.56, 2.6, 2.66, 2.68, 3.14, 3.15], "Mo": [2.56, 2.57, 2.63, 2.64, 2.67]}, "by_charge": {"-2": {"is_settled": false, "nearest_atoms_Å": {"Si": [1.66, 2.45, 2.57, 2.71, 2.71, 3.26], "Mo": [2.24, 2.24, 3.23, 3.26, 3.32, 3.33]}, "guest_off_its_site_Å": 1.09, "largest_move_of_a_host_atom_Å": 0.22, "the_cell's_moment_μB": 0, "highest_filled_orbital": {"eV": -0.35, "percent_on_the_guest": 0}, "lowest_empty_orbital": {"eV": 0.71, "percent_on_the_guest": 4}}, "-4": {"is_settled": false, "nearest_atoms_Å": {"Si": [1.74, 1.78, 2.68, 2.77, 2.93, 2.97, 3.25], "Mo": [2.03, 3.0, 3.1, 3.12, 3.15]}, "guest_off_its_site_Å": 1.04, "largest_move_of_a_host_atom_Å": 0.24, "the_cell's_moment_μB": 0, "highest_filled_orbital": {"eV": -0.34, "percent_on_the_guest": 1}, "lowest_empty_orbital": {"eV": 0.91, "percent_on_the_guest": 2}}}}, "DD-RSH-CAM": {"moments_and_shares": "Hirshfeld's and Voronoi's, in our DFT code", "nearest_atoms_of_the_replaced_atom_Å": {"Si": [2.54, 2.56, 2.6, 2.66, 2.68, 3.14, 3.15], "Mo": [2.56, 2.57, 2.63, 2.64, 2.67]}, "by_charge": {"-4": {"is_settled": false, "nearest_atoms_Å": {"Si": [1.73, 1.77, 2.69, 2.77, 2.94, 2.97, 3.25], "Mo": [2.03, 2.99, 3.09, 3.12, 3.15]}, "guest_off_its_site_Å": 1.04, "largest_move_of_a_host_atom_Å": 0.25, "the_cell's_moment_μB": 0, "highest_filled_orbital": {"eV": -0.33, "percent_on_the_guest": 1}, "lowest_empty_orbital": {"eV": 0.71, "percent_on_the_guest": 2}}}}}, "structure": {"host": {"relaxed_in": "r²SCAN", "relaxed_by": "our DFT code", "cell": {"a": 4.584, "c": 6.577}, "sites": [["Mo", "3c", 0.5, 0, 0], ["Si", "6i", 0.1639, 0.3278, 0]], "starting_structure": "a calculated one from the Materials Project"}, "defect_in_r²SCAN": {"supercell_vectors_Å": [[0.0, -7.94, -6.577], [0.0, -7.94, 6.577], [-9.168, 0.0, -6.577]], "the_16_nearest_atoms_from_the_guest_by_charge_Å": {"-2, not settled": [["Si", 0.73, -0.47, -1.43], ["Mo", 1.77, -1.03, 0.94], ["Mo", -1.65, 0.93, -1.21], ["Si", 1.63, 1.59, 0.9], ["Si", -0.58, -2.33, 0.92], ["Si", -1.69, -1.73, -1.24], ["Si", 0.64, 2.31, -1.28], ["Mo", -0.53, 3.04, 0.9], ["Mo", -2.9, -1.12, 0.94], ["Si", -2.71, 1.54, 0.97], ["Mo", 2.92, 0.93, -1.29], ["Si", -1.57, -0.35, 2.92], ["Mo", 0.62, -3.03, -1.28], ["Mo", 0.64, 0.96, 3.17], ["Si", 0.56, -1.66, 3.07], ["Si", 2.94, -1.7, -1.27]], "-4, not settled": [["Si", 0.43, 0.11, -1.71], ["Si", -0.61, -1.66, 0.39], ["Mo", 1.87, -0.62, 0.57], ["Si", 1.64, 2.07, 0.46], ["Si", -1.75, -1.22, -1.76], ["Si", 0.56, -1.21, 2.61], ["Si", -1.63, 0.13, 2.47], ["Mo", -1.77, 1.44, -1.9], ["Mo", -2.98, -0.61, 0.45], ["Mo", 0.6, 1.44, 2.71], ["Mo", 0.57, -2.57, -1.73], ["Si", 0.55, 2.69, -1.73], ["Si", -2.72, 1.98, 0.43], ["Mo", -0.56, 3.47, 0.43], ["Si", 2.84, -1.21, -1.74], ["Mo", 2.82, 1.38, -1.74]]}}}, "notes": {"on all the methods": ["Charges from +2 to −4 were calculated, in a supercell of 72 atoms whose images lie 10.3 Å apart. There, at one mean-value k-point, away from Γ, VASP relaxed 64 defect structures with PBEsol, and then, with r²SCAN, the best at each charge that the defect held. A relaxation stops, often at its first step in the second functional, once it is predicted to gain under 4 meV more in the first or 8 meV in the second (16 after its first step), and that gain is counted. One that runs out of steps may have up to 50 meV left. The size correction (after Kumagai and Oba) uses a static permittivity of 47 to 55 by axis. That permittivity may not be converged. Of the structures in PBEsol, 24 began from random distortions, at charges of −2 and −4, and four of these came to no usable end. Where PBEsol left other forms near the best there, the lowest few were relaxed in r²SCAN too. Last, one in PBEsol began from the best structure of a nearby charge. That stage, with its finds carried to nearby charges, lowered the first supercell's own state by 0.35 eV at −2.", "Only the nearest neighbours are listed, so longer bonds may be left out.", "Every value leaves out spin–orbit coupling, which in r²SCAN hardly changes the host's gap.", "The host was relaxed with its symmetry kept. On a coarser k-mesh that both codes took, VASP's gap with the supercell's PAW files differs from our DFT code's in HSE06 by +0.002 eV (+0.4%), and in DD-RSH-CAM by −0.005 eV (−1.4%).", "DD-RSH-CAM's share of exact exchange comes from the electronic permittivity in r²SCAN, and wasn't made self-consistent. Fitted to the screening in the random-phase approximation on r²SCAN's bands, its inverse range is 1.50 Å⁻¹.", "The search can still miss a lower structure. In 91 settled defects of a random sample, twelve further random starting structures at each charge that they held lowered the least energy at some Fermi level by over 0.1 eV in 11, in r²SCAN's first supercell. The median of those falls was 0.4 eV (17% of the gap), and the largest 1.9 eV. Counting unstable charges too, 27 of 424 states fell by over 0.1 eV. This record's values include no such further random structures.", "At a charge of −2, the stage with random starts replaced the search's earlier state, for a gain of under 0.5 eV. That earlier state didn't go on to any larger supercell or hybrid, where it could be the lower. ", "To scale any error here, 0.1 eV is 19% of this crystal's gap in HSE06. The tests and other runs of ours that the methods' notes cite mostly used earlier builds of the programs."], "on r²SCAN": ["Aligned by the mean electrostatic potential, HSE06's valence-band top lies 0.21 eV below r²SCAN's, and its conduction-band bottom 0.16 eV above r²SCAN's, whose gap is 0.16 eV with the supercell's settings. Unless it is said below, a deep level stays put while those edges move, so its depth changes by that edge's shift.", "With r²SCAN, VASP also relaxed the states that are stable or nearly so in a larger supercell, of 162 atoms whose images lie 13.2 Å apart, and corrected them likewise. That changed their energies by +0.11 eV at −2 and +0.11 eV at −4. In that cell they and the perfect crystal were last relaxed with four k-points in place of one, which by itself changed their energies by up to 0.01 eV. The results include those changes, while the structures are the first cell's. Any other charge takes the change of the nearest one that was repeated. Counting from the valence-band top, the first cell alone gave (0/−1) shallow, under 0.01 eV from the valence-band top by a hydrogen-like model; (−1/−2) shallow, under 0.01 eV from the valence-band top by a hydrogen-like model; (−2/−4) unsettled at 0.16 eV. Not all of that is settled. A still larger cell might move the formation energy by up to as much again, either way.", "The level (−1/−2) is shallow: no deeper state of its hole was found by a search that began in PBEsol, and a hydrogen-like model with a calculated band mass of 0.49 free-electron masses binds it by under 0.01 eV. The level (−2/−4) is where those two charges cross, but the charge −3 may be stable between them, since its hole might trap itself in so polar a crystal, and no distortion that would trap it was calculated. The charge of −2 may not be stable at all, since the state at a charge of −3 may lie lower.", "At a charge of −2, it has 3 Si at 1.67 to 2.57 Å and 2 Mo at 2.25 Å, where Si had 5 Si at 2.55 to 2.67 Å and 5 Mo at 2.57 to 2.67 Å (of which 3 Mo are now 3.22 to 3.38 Å away and 2 Si are now 3.26 to 3.34 Å away), and lies 1.1 Å off the site. At a charge of −4, it has 3 Si at 1.77 to 2.68 Å and 1 Mo at 2.05 Å, where Si had 5 Si at 2.55 to 2.67 Å and 5 Mo at 2.57 to 2.67 Å (of which 4 Mo are now 2.97 to 3.54 Å away and 2 Si are now 2.96 to 3.40 Å away), and lies 1.0 Å off the site.", "The search stops at a charge of −4, though the defect may have room for more electrons. So a level may be missing, and the formation energy too high where the Fermi level is high.", "These further numbers aren't settled. With a calculated band mass of 0.49 free-electron masses, a hydrogen-like model would bind the hole at a charge of −3 by roughly 0.039 eV.", "By a count of its electrons it could be a donor, but no run at a positive charge gave a state that is counted. r²SCAN's valence band lies above HSE06's, and may cover a donor level. So any level near that band may be wrong, and a positive charge may be stable. The hole at a charge of 0 may then be deep, so that charge's energy and levels aren't settled. That charge may be the lowest in mid-gap, so the energy there isn't settled.", "These numbers aren't settled, and are only for information. The charges that came out stable are 0, −1, −2 and −4. With the Fermi level at the valence-band top, the formation energy came out at 4.21 eV at a charge of 0. Counted from the valence-band top, the runs put the level (0/−1) at 0.00 eV. In mid-gap the formation energy came out at 3.46 eV.", "O₂ is taken as no richer than at 1000 K and 1 bar, and all else is at 0 K.", "The chemical potentials rest on energies at 0 K in r²SCAN, by our DFT code, of the elements, the host and any competing phases, each relaxed within its symmetry and searched for lower magnetic states in small cells. Those phases were picked from lists of known and predicted crystals by earlier calculations and learned potentials' estimates, so one may have been missed. Unmeasured cells that seem to be only the host with a little of the guest weren't counted."], "on HSE06": ["Our DFT code then relaxed the perfect cell and three of the defect's structures in HSE06, on the same lattice. The perfect cell's atoms hardly moved. The valence-band top and the gap of 0.54 eV are HSE06's by our DFT code for the crystal's own cell, whose atoms were relaxed likewise, but on a k-mesh and with its symmetry kept. That hardly changed the gap.", "At each structure's end our DFT code searched for a lower electronic state, with the net spin free. The atoms were held in that search, so it can miss a state that is lower only once they have moved. For the states that count it found none more than 0.03 eV lower.", "With r²SCAN, VASP also relaxed the states that are stable or nearly so in a larger supercell, of 162 atoms whose images lie 13.2 Å apart, and corrected them likewise. That changed their energies by +0.11 eV at −2 and +0.11 eV at −4. In that cell they and the perfect crystal were last relaxed with four k-points in place of one, which by itself changed their energies by up to 0.01 eV. HSE06 wasn't run in that cell, and its energies at those charges are given the same changes. Any other charge takes the change of the nearest one that was repeated.", "As the Fermi level rises through the gap, the defect's charge seems to go from 0 to −1, then −2, then −4. (0/−1) isn't settled, and came out shallow: no deeper state of its hole was found, and a hydrogen-like model with a calculated band mass of 0.49 free-electron masses binds it by under 0.01 eV. (−1/−2) is shallow: no deeper state of its hole was found, and a hydrogen-like model with a calculated band mass of 0.49 free-electron masses binds it by under 0.01 eV. (−2/−4) isn't settled: at a charge of −3, its hole might trap itself in so polar a crystal, and no distortion that would trap it was calculated. Whatever that state's energy, the charges −2 and −4 cross 0.06 eV above the valence-band top and 0.48 eV below the conduction-band bottom. The charge of −2 may not be stable at all, since the state at a charge of −3 may lie lower. No positive state was found to be stable in the gap.", "Counting from the valence-band top, the study from r²SCAN's energies, in the same gap, has (0/−1) shallow, under 0.01 eV from the valence-band top by a hydrogen-like model; (−1/−2) shallow, under 0.01 eV from the valence-band top by a hydrogen-like model; (−2/−4) unsettled at 0.16 eV. Not all of that study's levels are settled.", "At a charge of −2, it has 3 Si at 1.66 to 2.57 Å and 2 Mo at 2.24 Å, where Si had 5 Si at 2.55 to 2.67 Å and 5 Mo at 2.57 to 2.67 Å (of which 3 Mo are now 3.23 to 3.40 Å away and 2 Si are now 3.26 to 3.35 Å away), and lies 1.1 Å off the site. At a charge of −4, it has 3 Si at 1.74 to 2.68 Å and 1 Mo at 2.03 Å, where Si had 5 Si at 2.55 to 2.67 Å and 5 Mo at 2.57 to 2.67 Å (of which 4 Mo are now 3.00 to 3.57 Å away and 2 Si are now 2.97 to 3.43 Å away), and lies 1.0 Å off the site.", "In HSE06 some of the charge is in a band at a charge of −1, so that state is left out.", "The defect's own relaxation in HSE06 gained 0.02 eV at −2 and 0.03 eV at −4.", "The search stops at a charge of −4, though the defect may have room for more electrons. So a level may be missing where the Fermi level is high.", "These further numbers aren't settled. A state at a charge of −1 isn't counted, since some of the charge is in a band. If it is counted, then by HSE06's own states, at −1, −2 and −4, (−1/−2) lies 0.51 eV inside the valence band. The energy of so spread a hole depends on the cell. At its one k-point, the perfect crystal's highest filled level lies 0.36 eV below the valence-band top, and the hole gains up to 0.14 eV by exchange with itself.", "The study in r²SCAN has this doubt. By a count of its electrons it could be a donor, but no run at a positive charge gave a state that is counted. r²SCAN's valence band lies above HSE06's, and may cover a donor level. So any level near that band may be wrong, and a positive charge may be stable."], "on DD-RSH-CAM": ["Our DFT code then relaxed the perfect cell and three of the defect's structures in DD-RSH-CAM, on the same lattice. The perfect cell's atoms hardly moved. The valence-band top and the gap of 0.36 eV are DD-RSH-CAM's by our DFT code for the crystal's own cell, whose atoms were relaxed likewise, but on a k-mesh and with its symmetry kept. That hardly changed the gap. DD-RSH-CAM's share of exact exchange falls from 100% at short range to 4% at long range, which is the inverse of the crystal's electronic permittivity, and is half way between at 0.3 Å. Where a band edge is made of d levels whose shell isn't full, DD-RSH-CAM's gap can be far too wide: by 1 to 3 eV in the monoxides from MnO to NiO (Liu et al., 2020, J. Phys.: Condens. Matter 32, 015502). In our tests it is 0.7 eV too wide in TiO₂, whose shell is empty, and in LiCoO₂, whose cobalt has no moment, it is 6.5 eV where HSE06 gives 4.2.", "At each structure's end our DFT code searched for a lower electronic state, with the net spin free. The atoms were held in that search, so it can miss a state that is lower only once they have moved. For the states that count it found none more than 0.03 eV lower.", "With r²SCAN, VASP also relaxed the states that are stable or nearly so in a larger supercell, of 162 atoms whose images lie 13.2 Å apart, and corrected them likewise. That changed their energies by +0.11 eV at −2 and +0.11 eV at −4. In that cell they and the perfect crystal were last relaxed with four k-points in place of one, which by itself changed their energies by up to 0.01 eV. DD-RSH-CAM wasn't run in that cell, and its energies at those charges are given the same changes. Any other charge takes the change of the nearest one that was repeated.", "As the Fermi level rises through the gap, the defect's charge seems to go from 0 to −1, then −2, then −3, then −4. (0/−1) isn't settled: at a charge of 0, a further hole may well be held like the one before it, but this method can't show by how much. (−1/−2) isn't settled: at a charge of −1, a further hole may well be held like the one before it, but this method can't show by how much. (−2/−3) isn't settled: at a charge of −2, a further hole may well be held like the one before it, but this method can't show by how much. (−3/−4) isn't settled: at a charge of −3, its hole might trap itself in so polar a crystal, and no distortion that would trap it was calculated. It isn't known whether the defect can turn positive.", "Counting from the valence-band top, the study from r²SCAN's energies, in HSE06's gap of 0.5 eV, has (0/−1) shallow, under 0.01 eV from the valence-band top by a hydrogen-like model; (−1/−2) shallow, under 0.01 eV from the valence-band top by a hydrogen-like model; (−2/−4) unsettled at 0.16 eV. Not all of that study's levels are settled.", "At a charge of −4, it has 3 Si at 1.73 to 2.69 Å and 1 Mo at 2.03 Å, where Si had 5 Si at 2.55 to 2.67 Å and 5 Mo at 2.57 to 2.67 Å (of which 4 Mo are now 2.99 to 3.56 Å away and 2 Si are now 2.97 to 3.42 Å away), and lies 1.0 Å off the site.", "At a charge of −2 it can rearrange, but the best such structure that was found misses being stable by 0.13 eV where it comes nearest: it has 3 Si at 1.66 to 2.57 Å and 2 Mo at 2.24 Å, where Si had 5 Si at 2.55 to 2.67 Å and 5 Mo at 2.57 to 2.67 Å (of which 3 Mo are now 3.22 to 3.39 Å away and 2 Si are now 3.26 to 3.34 Å away), and lies 1.1 Å off the site.", "In DD-RSH-CAM some of the charge is in a band at a charge of −1, so that state is left out.", "The defect's own relaxation in DD-RSH-CAM gained 0.02 eV at −2 and 0.03 eV at −4.", "The search stops at a charge of −4, though the defect may have room for more electrons. So a level may be missing where the Fermi level is high.", "These further numbers aren't settled. A state at a charge of −1 isn't counted, since some of the charge is in a band. If it is counted, then by DD-RSH-CAM's own states, at −1, −2 and −4, (−1/−2) lies 0.50 eV inside the valence band. The energy of so spread a hole depends on the cell. At its one k-point, the perfect crystal's highest filled level lies 0.36 eV below the valence-band top, and the hole gains up to 0.08 eV by exchange with itself.", "The study in r²SCAN has this doubt. By a count of its electrons it could be a donor, but no run at a positive charge gave a state that is counted. r²SCAN's valence band lies above HSE06's, and may cover a donor level. So any level near that band may be wrong, and a positive charge may be stable."]}, "run_times": ["HSE06 single point, with a search for lower states, in our DFT code (72 atoms): 1,556 s on 8 vCPUs (Intel Xeon).", "HSE06 relaxation, with a search for lower states, in our DFT code, 4 runs (72 atoms): 222 to 3,245 s each on 8 vCPUs (AMD EPYC, Intel Xeon).", "HSE06 band edges of the host in our DFT code, 2 runs (9 atoms): 14 to 22 s each on 16 vCPUs (Intel Xeon).", "HSE06 relaxation of the host's own cell in our DFT code (9 atoms): 14 s on 8 vCPUs (AMD EPYC).", "DD-RSH-CAM single point, with a search for lower states, in our DFT code (72 atoms): 1,546 s on 8 vCPUs (Intel Xeon).", "DD-RSH-CAM relaxation, with a search for lower states, in our DFT code, 4 runs (72 atoms): 224 to 2,900 s each on 8 vCPUs (Intel Xeon).", "DD-RSH-CAM band edges of the host in our DFT code, 2 runs (9 atoms): 29 to 32 s each on 16 vCPUs (Intel Xeon).", "DD-RSH-CAM relaxation of the host's own cell in our DFT code (9 atoms): 30 s on 8 vCPUs (Intel Xeon).", "HSE06 single point of a reference in our DFT code, 2 runs (2 atoms): 10 to 11 s each on 8 vCPUs (AMD EPYC).", "r²SCAN single point, with a search for lower states, in our DFT code, 3 runs (72 atoms): 64 to 138 s each on 8 vCPUs (Intel Xeon).", "r²SCAN single point of a reference in our DFT code, 2 runs (2 atoms): 3 to 9 s each on 8 vCPUs (AMD EPYC)."]}